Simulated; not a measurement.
{"formula": "Sc5RuIn4", "space_group": "P4/mmm", "property": "Bader charges", "method": {"name": "r²SCAN, with Bader's analysis of the density", "program": "our DFT code", "known_error": "In our tests on over 100 crystals, our DFT code's and VASP's mean charges of an element differed by 0.01 e in the median, and by about 0.3 e at most, in perchlorates, where our DFT code's match a calculation with all the electrons."}, "notes": ["Sites are numbered by element in the order of the structure's list, and are given only where an element's atoms differ by 0.05 e or more.", "A Bader charge is not an oxidation state: in a salt it's usually smaller, and in an alloy it also counts how the atoms share the space.", "Our own script averages the atoms' charges, and gives any maximum of the density on a bond between two like atoms of a non-metal or metalloid to those atoms.", "Electrons between the atoms, as in an electride, count as an atom's unless the density has a maximum there.", "The remaining notes are on the crystal's structure and ground state.", "r²SCAN can give a metal moments that are too large, or that the real one lacks, and can choose the wrong order."], "caution": "The crystal's structure or ground state is in some doubt; see the notes after the results.", "structure": {"cell": {"a": 3.25, "c": 20.067}, "sites": [["Sc", "1a", 0, 0, 0], ["Sc", "2g", 0, 0, 0.212], ["Sc", "2g", 0, 0, 0.4242], ["Ru", "1d", 0.5, 0.5, 0.5], ["In", "2h", 0.5, 0.5, 0.1059], ["In", "2h", 0.5, 0.5, 0.3159]], "relaxed_in": "r²SCAN", "starting_structure": "a calculated one from the Alexandria database"}, "values": {"mean_charges_e": {"Sc": 1.34, "Ru": -1.93, "In": -1.2}, "charges_of_unlike_sites_e": {"Sc1": 1.27, "Sc2": 1.27, "Sc3": 1.45, "In1": -1.26, "In2": -1.13}, "mean_basin_volumes_Å3": {"Sc": 12.9, "Ru": 25.6, "In": 30.5}}, "ground_state": {"method": "r²SCAN", "program": "our DFT code", "energy_above_hull_meV_per_atom": 8, "magnetic_order": "ferrimagnetic", "kind_of_order_is_decided_in_this_method": false}, "notes_on_the_results": {"notes": ["The remaining notes are on the crystal's structure and ground state.", "The magnetic order is undecided, since the lowest states are too close to rank with confidence."]}, "run_times": {"this_property": ["Our DFT code, r²SCAN single point with Bader charges (10 atoms, 484 k-points, spin-polarised): 34 s on 16 vCPUs (AMD EPYC)."]}}